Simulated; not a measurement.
{"formula": "Ca(NH3BH3)2(BH4)2", "space_group": "Aea2", "property": "Bader charges", "method": {"name": "r²SCAN+rVV10, with Bader's analysis of the density", "program": "our DFT code", "known_error": "In our tests on over 100 crystals, our DFT code's and VASP's mean charges of an element differed by 0.01 e in the median, and by about 0.3 e at most, in perchlorates, where our DFT code's match a calculation with all the electrons."}, "notes": ["Sites are numbered by element in the order of the structure's list, and are given only where an element's atoms differ by 0.05 e or more.", "A Bader charge is not an oxidation state: in a salt it's usually smaller, and in an alloy it also counts how the atoms share the space.", "Our own script averages the atoms' charges, and gives any maximum of the density on a bond between two like atoms of a non-metal or metalloid to those atoms.", "The remaining notes are on the crystal's structure and ground state.", "The gap in r²SCAN+rVV10 is typically 20 to 30% too narrow, by our tests."], "values": {"mean_charges_e": {"Ca": 1.6, "B": 1.86, "N": -1.31, "H": -0.32}, "charges_of_unlike_sites_e": {"B1": 1.93, "B2": 1.8, "H1": 0.45, "H2": -0.66, "H3": 0.45, "H4": 0.44, "H5": -0.65, "H6": -0.66, "H7": -0.64, "H8": -0.65, "H9": -0.65, "H10": -0.65}, "mean_basin_volumes_Å3": {"Ca": 12.8, "B": 3.3, "N": 14.3, "H": 7.8}}, "structure": {"cell": {"a": 8.055, "b": 12.966, "c": 8.037}, "sites": [["Ca", "4a", 0, 0, 0.004], ["B", "8b", 0.062, 0.2144, 0.0766], ["B", "8b", 0.2266, 0.492, 0.2319], ["N", "8b", 0.0008, 0.1822, 0.4925], ["H", "8b", 0.0685, 0.1952, 0.3868], ["H", "8b", 0.0599, 0.3334, 0.6244], ["H", "8b", 0.0727, 0.1394, 0.5712], ["H", "8b", 0.0958, 0.364, 0.9582], ["H", "8b", 0.1308, 0.0108, 0.2729], ["H", "8b", 0.1392, 0.1658, 0.9726], ["H", "8b", 0.1535, 0.2357, 0.1912], ["H", "8b", 0.1414, 0.0662, 0.7684], ["H", "8b", 0.1792, 0.4136, 0.3029], ["H", "8b", 0.2147, 0.4789, 0.0819]], "relaxed_in": "r²SCAN+rVV10", "starting_structure": "a calculated one from the Open Quantum Materials Database"}, "ground_state": {"method": "r²SCAN+rVV10", "program": "our DFT code", "energy_above_hull_meV_per_atom": 21, "magnetic_order": "none"}, "run_times": {"this_property": ["Our DFT code, r²SCAN+rVV10 single point with Bader charges (54 atoms, 90 k-points): 32 s on 16 vCPUs (Intel Xeon)."]}}